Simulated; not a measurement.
{"formula": "YScO3", "space_group": "R-3", "property": "Bader charges", "method": {"name": "r²SCAN, with Bader's analysis of the density", "program": "our DFT code", "known_error": "In our tests on over 100 crystals, our DFT code's and VASP's mean charges of an element differed by 0.01 e in the median, and by about 0.3 e at most, in perchlorates, where our DFT code's match a calculation with all the electrons."}, "notes": ["A Bader charge is not an oxidation state: in a salt it's usually smaller, and in an alloy it also counts how the atoms share the space.", "Our own script averages the atoms' charges, and gives any maximum of the density on a bond between two like atoms of a non-metal or metalloid to those atoms.", "The remaining notes are on the crystal's structure and ground state.", "The gap in r²SCAN is typically 20 to 30% too narrow, by our tests."], "caution": "The crystal's structure or ground state is in some doubt; see the notes after the results.", "structure": {"cell": {"a": 5.542, "c": 14.709}, "sites": [["Y", "6c", 0, 0, 0.1376], ["Sc", "6c", 0, 0, 0.3521], ["O", "18f", 0.0211, 0.3056, 0.253]], "relaxed_in": "r²SCAN", "starting_structure": "a calculated one from the Open Quantum Materials Database"}, "values": {"mean_charges_e": {"Y": 2.2, "Sc": 2.1, "O": -1.43}, "mean_basin_volumes_Å3": {"Y": 12.7, "Sc": 8.6, "O": 14.6}}, "ground_state": {"method": "r²SCAN", "program": "our DFT code", "energy_above_hull_meV_per_atom": 61, "magnetic_order": "none"}, "notes_on_the_results": {"notes": ["The remaining notes are on the crystal's structure and ground state.", "Another structure of this formula, one from the Materials Project in space group Pnma, lies 46 meV per atom below the crystal."]}, "run_times": {"this_property": ["Our DFT code, r²SCAN single point with Bader charges (10 atoms, 7×7×7 k-mesh): 10 s on 4 vCPUs (AMD EPYC)."]}}